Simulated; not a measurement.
{"formula": "BaMg2GaSi", "space_group": "I4mm", "property": "phonon-limited electrical resistivity", "method": {"name": "Harmonic phonons and their coupling to the electrons by linear response in r²SCAN, without spin–orbit coupling, and then the Boltzmann equation, whose result our own script scales to the converged plasma energy", "program": "dft", "known_error": "In our tests it gave 0.35 to 1.6 times the measured resistivities of 37 compounds, and typically 0.85 times."}, "notes": ["The mesh of phonons stands for a supercell 11 Å wide. The electrons' smearing of 0.4 eV, with which the phonons were calculated, can hide a weak charge-density wave. For the sums over the Fermi surface, the phonons and their coupling were interpolated onto a much denser mesh.", "The resistivity that is given without an axis is the inverse of the conductivity's mean over directions, the mean free path is a mean too, and the plasma energy a root mean square.", "In our tests on 20 superconductors, λ in r²SCAN was typically 1.5 times the value inferred from experiment."], "caution": "Some of these results are doubtful; see the notes after them.", "values": {"resistivity_300K_microohm_cm": 22, "resistivity_by_axis_300K_microohm_cm": {"a": 18, "c": 38}, "resistivity_rise_300K_percent_per_K": 0.37, "resistivity_77K_microohm_cm": 3.5, "resistivity_of_8nm_wire_along_best_of_three_axes_300K_microohm_cm": 37, "current_weighted_mean_free_path_300K_nm": 12, "drude_lifetime_300K_fs": 16, "electronic_thermal_conductivity_by_wiedemann_franz_300K_W_per_m_K": 33, "plasma_energy_eV": 3.7, "plasma_energy_by_axis_eV": {"a": 4.0, "c": 2.8}, "root_mean_square_fermi_speed_1e6_m_per_s": 0.65, "states_of_both_spins_at_fermi_level_per_eV_per_atom": 0.31, "electron_phonon_coupling_lambda": 0.26, "transport_electron_phonon_coupling": 0.26, "phonon_energy_below_which_half_of_the_transport_coupling_lies_meV": 14, "phonon_energy_below_which_half_of_the_resistivity_at_77K_lies_meV": 12}, "structure": {"cell": {"a": 4.644, "c": 11.496}, "sites": [["Ba", "2a", 0, 0, 0], ["Mg", "4b", 0, 0.5, 0.2453], ["Ga", "2a", 0, 0, 0.3877], ["Si", "2a", 0, 0, 0.6071]], "relaxed_in": "r²SCAN", "starting_structure": "a calculated one from the Open Quantum Materials Database"}, "ground_state": {"method": "r²SCAN", "program": "dft", "energy_above_hull_meV_per_atom": 0, "magnetic_order": "none"}, "notes_on_the_results": {"notes": ["In μΩ cm, the resistivity is 1207 times the transport coupling, λ_tr, over the square of the plasma energy in eV, times 0.95 for how fully 300 K excites the phonons, and times 1.00 for the rest: the current favours the states that scatter least, and the bands change within kT of the Fermi level. The rise with temperature and the value at 77 K are by Ziman's formula, which at 77 K lay 10 to 80% above the full Boltzmann equation in our tests.", "The wire is a square one along a, the best of three directions at right angles, whose walls scatter every electron diffusely. Wires in other directions may differ: in our two tests on cubic metals, they gave up to 7% more in NiAl, and about twice as much in ReO₃.", "The mean free path isn't scaled to the converged plasma energy, and its convergence with the mesh for the Fermi surface wasn't checked. With an eighth of the points on the mesh for the Fermi surface, the resistivity comes out within 1%, and the wire's differs by under 1%. The full mesh's density of states is within 3% of the converged one. The phonons' own mesh wasn't refined. The phonons were calculated directly at none of the wavevectors that would double the primitive cell, so an instability there could be missed."]}, "run_times": {"this_property": ["r²SCAN single point, 2 runs (5 atoms): 5 s (75 k-points) and 12 s (864 k-points) on 4 vCPUs (Intel Xeon).", "r²SCAN relaxation (5 atoms, 288 k-points, 2 steps): 9 s on 4 vCPUs (Intel Xeon).", "r²SCAN DFPT electron–phonon coupling with its ground state, Boltzmann resistivity and Eliashberg equations (5 atoms, 243 k-points, 9-point q-mesh, 4,608-point fine k- and q-mesh): 47 min on 16 vCPUs (Intel Xeon).", "Together these used 13 vCPU-hours."]}}